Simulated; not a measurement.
{"material": "amorphous SiO₂/largely crystalline HfO₂ with an oxide layer of 50% Ra and 50% Zr", "family": "dipole layers between amorphous silica and largely crystalline hafnia", "design": {"dopant": "Zr", "codopant": "Ra", "share": 50}, "added_cations_1e14_per_cm2": {"Ra": 3.63, "Zr": 3.63}, "method": "Learned potentials made this structure. NEP89 quenched the two films, and PET-MAD relaxed them, and then, with every mass set to 25 u, melted the middle of the stack at 5000 K, held it at 3200 K for 4.5 ps, cooled it to 1400 K in 9 ps and then to 100 K, and relaxed it. r²SCAN at 500 eV (PAW, Γ point, dipole correction) then relaxed it for up to 12 steps, towards 0.12 eV/Å. Atoms tagged 0 stayed where the potentials put them, and those tagged 2 moved as one body. The undoped stacks' and crystalline oxides' values were calculated beforehand in the DFT code, with the same PAW files. A threshold shift is the vacuum step of a blank, which is the same stack with a layer of HfO₂, less this stack's.", "check_against_measurements": "This method missed its check: for six elements, differences between mean shifts were 0.32 V off, where 0.25 was allowed and predicting no change gives 0.44. That supports a large change's direction, and not its size. The other quantities are unchecked. No measured shift was compared for Ra. No measured shift was compared for Zr.", "limits": "There is no silicon channel, gate metal or fixed charge, and the layer was put at the interface by hand. The potentials have no explicit long-range electrostatics. PET-MAD's energies favour large dipoles more than r²SCAN's do, so it probably exaggerates differences between layers. The slab's free faces can set its gap. The melt's height is fixed by an assumed volume for each oxide, which the added thickness mostly repeats.", "note": "This is one small glass. Its step scatters from glass to glass by 0.6 to 1.2 V, depending on the layer, so only the mean of many is a prediction. A state's shares are as the DFT code divides it among the atoms, and another division would give other shares.", "zero_of_the_shifts": "The blank only adds HfO₂ to HfO₂, which should shift nothing, yet its vacuum step lies 0.26 ± 0.05 V from that of the stack with no layer, for an unknown cause. So the zero of these shifts is unsure by about that much, and those from the blank were mostly more negative than the measured ones.", "threshold_shift_of_all_cells_V": {"mean": -0.737, "standard_error": 0.071, "cells": 128, "mean_from_the_stack_with_no_layer": -0.472}, "r2SCAN": {"vacuum_step_hafnia_less_silica_eV": -0.837, "slab_gap_eV": 4.22, "highest_filled_state_shares": {"O": 0.95, "Si": 0.0, "Hf": 0.05, "Ra": 0.0, "Zr": 0.0}, "lowest_empty_state_shares": {"O": 0.47, "Si": 0.02, "Hf": 0.37, "Ra": 0.06, "Zr": 0.09}, "threshold_shift_V": -0.132, "largest_force_left_eV_per_angstrom": 0.089, "dopants": {"Ra": {"effective_coordination_number": 6.36, "oxygen_bond_angstrom": 2.865, "share_of_its_oxygens_on_Si": 0.3, "share_of_its_oxygens_on_Hf": 0.65}, "Zr": {"effective_coordination_number": 4.79, "oxygen_bond_angstrom": 2.057, "share_of_its_oxygens_on_Si": 0.5, "share_of_its_oxygens_on_Hf": 0.39}}, "Si_O_Si_bridges": 43, "oxygens_on_one_Si": 10, "O_O_bonds": 0}, "structure_from_the_learned_potentials": {"cell_angstrom": [10.5, 10.5, 30.0], "elements": "O O O Si O O Si O O Si Si Si O O Si Si O Si O Si O Si Si Si O O Si O Si O O O Si Si O O Si O O Si O O Si O O O O O O O O O O Si O Si Si O O Si O O O O O O O O Si O O O O Hf Hf O O O O O O O O Hf Hf O O Hf O O O Hf O O O O Hf Hf O O O O Hf O Hf O O O Hf O Hf Hf O O O O O Hf Hf Hf O O O Hf Hf O O Hf O Hf O O O Hf O Hf O O O O Hf O Hf O O Ra O Zr Zr Ra O O O O O O O Zr Ra Ra O O Zr O", "tags": "01101111001111000100001000001101110101111011110100001100111001111000101021211221222121121211111111222211122221221211122112212211122222112112221111111111111111111111", "positions_angstrom": [[9.99, 1.163, 5.664], [7.211, 1.328, 11.114], [5.742, 2.117, 17.492], [6.334, 0.602, 7.454], [10.29, 8.398, 9.645], [8.756, 5.164, 12.7], [7.983, 2.665, 11.672], [10.447, 9.713, 12.068], [8.33, 4.993, 8.157], [7.31, 4.896, 9.421], [0.315, 1.604, 9.442], [4.429, 8.568, 10.211], [8.155, 9.379, 10.774], [0.937, 2.83, 10.405], [10.016, 8.405, 8.045], [2.273, 7.023, 7.274], [2.165, 5.665, 6.376], [7.958, 6.362, 11.983], [5.89, 4.426, 8.74], [10.462, 2.546, 6.453], [2.137, 4.033, 8.446], [7.879, 7.685, 6.231], [3.771, 5.137, 13.862], [8.198, 4.75, 6.54], [9.816, 9.944, 7.544], [5.176, 10.099, 6.902], [4.969, 8.501, 7.124], [7.59, 0.715, 6.436], [5.712, 2.831, 13.762], [7.269, 6.12, 10.502], [8.616, 7.689, 7.668], [4.534, 3.844, 13.279], [2.415, 6.317, 10.4], [9.611, 8.744, 11.081], [2.608, 6.528, 8.799], [7.946, 3.686, 10.387], [9.007, 10.452, 6.219], [3.275, 7.615, 10.849], [2.991, 4.787, 10.715], [7.919, 0.316, 10.104], [3.446, 2.237, 10.016], [3.49, 7.952, 6.68], [5.436, 7.74, 12.89], [9.22, 7.396, 11.883], [9.429, 0.952, 9.93], [5.256, 1.264, 13.764], [8.546, 9.016, 5.467], [2.162, 4.928, 13.695], [6.987, 0.029, 8.819], [0.841, 7.789, 7.323], [8.214, 6.169, 5.697], [1.482, 3.083, 6.093], [5.519, 8.368, 11.4], [5.3, 10.435, 14.736], [6.249, 7.796, 6.386], [5.566, 3.624, 7.341], [2.416, 3.493, 9.929], [6.872, 6.975, 13.053], [1.524, 0.51, 9.471], [2.477, 4.132, 6.861], [10.492, 2.224, 8.036], [9.398, 2.207, 12.39], [5.166, 8.961, 13.932], [3.93, 10.11, 10.168], [4.311, 6.578, 13.265], [5.664, 2.043, 7.654], [4.088, 3.887, 6.713], [4.992, 8.235, 8.713], [2.85, 0.764, 10.427], [6.736, 4.058, 6.293], [1.063, 6.286, 11.26], [9.41, 3.754, 6.11], [3.524, 0.584, 22.519], [8.96, 0.525, 20.389], [2.112, 5.841, 23.004], [4.821, 2.15, 20.471], [2.237, 9.441, 20.79], [8.732, 2.342, 24.484], [8.734, 9.338, 24.485], [2.596, 5.828, 20.746], [0.996, 0.592, 22.719], [6.248, 4.093, 22.719], [0.675, 9.342, 24.531], [6.609, 5.763, 18.968], [10.028, 0.591, 24.111], [7.659, 0.827, 18.825], [5.148, 6.898, 19.597], [2.113, 9.341, 23.004], [0.862, 2.442, 16.926], [8.733, 5.843, 24.486], [2.284, 2.375, 20.819], [9.11, 4.14, 20.453], [7.652, 2.339, 20.966], [4.7, 9.551, 20.083], [7.847, 7.327, 18.628], [3.929, 10.413, 15.666], [3.652, 7.794, 20.406], [6.462, 2.435, 19.318], [8.776, 7.586, 22.526], [3.482, 9.339, 24.477], [8.776, 0.587, 22.528], [0.674, 2.342, 24.532], [1.008, 9.315, 18.937], [6.292, 5.463, 17.008], [1.149, 5.876, 19.065], [6.248, 0.594, 22.718], [3.523, 4.088, 22.521], [0.995, 4.091, 22.716], [4.776, 7.591, 24.106], [7.63, 5.797, 20.844], [7.364, 9.342, 23.012], [2.111, 2.342, 23.003], [7.686, 9.305, 20.854], [5.922, 2.342, 24.532], [2.579, 0.849, 18.6], [5.138, 4.208, 19.049], [1.323, 9.7, 16.931], [4.775, 0.59, 24.104], [10.028, 4.091, 24.11], [0.967, 2.402, 19.048], [10.411, 4.182, 18.82], [0.998, 7.59, 22.718], [6.249, 7.593, 22.721], [3.609, 3.95, 20.374], [4.776, 4.091, 24.105], [5.923, 5.841, 24.533], [10.428, 4.292, 14.82], [3.526, 0.595, 20.398], [1.248, 5.728, 16.961], [7.363, 2.342, 23.011], [3.481, 2.339, 24.474], [3.483, 5.842, 24.476], [0.676, 5.84, 24.53], [10.028, 7.59, 24.11], [10.405, 0.614, 18.81], [8.969, 7.642, 20.35], [3.525, 7.587, 22.519], [7.767, 3.971, 18.901], [10.142, 9.304, 20.499], [8.773, 4.09, 22.528], [7.363, 5.842, 23.013], [5.922, 9.344, 24.532], [2.23, 0.927, 16.329], [2.427, 4.043, 18.798], [2.479, 7.695, 18.789], [2.44, 7.821, 15.607], [6.671, 10.399, 15.57], [5.0, 3.83, 16.759], [0.237, 5.689, 13.05], [6.136, 9.277, 17.974], [1.049, 0.92, 14.615], [0.238, 7.083, 14.334], [6.219, 3.31, 15.226], [3.805, 5.215, 15.507], [10.114, 2.352, 20.586], [6.98, 3.13, 12.84], [2.332, 0.855, 11.952], [1.622, 4.136, 15.839], [8.924, 6.178, 16.087], [8.539, 1.733, 16.144], [10.228, 5.923, 20.602], [10.446, 7.585, 18.66], [0.52, 0.979, 12.732], [3.27, 2.754, 16.094]]}, "structure_after_r2SCAN": {"cell_angstrom": [10.5, 10.5, 30.0], "elements": "O O O Si O O Si O O Si Si Si O O Si Si O Si O Si O Si Si Si O O Si O Si O O O Si Si O O Si O O Si O O Si O O O O O O O O O O Si O Si Si O O Si O O O O O O O O Si O O O O Hf Hf O O O O O O O O Hf Hf O O Hf O O O Hf O O O O Hf Hf O O O O Hf O Hf O O O Hf O Hf Hf O O O O O Hf Hf Hf O O O Hf Hf O O Hf O Hf O O O Hf O Hf O O O O Hf O Hf O O Ra O Zr Zr Ra O O O O O O O Zr Ra Ra O O Zr O", "tags": "01101111001111000100001000001101110101111011110100001100111001111000101021211221222121121211111111222211122221221211122112212211122222112112221111111111111111111111", "positions_angstrom": [[9.99, 1.163, 5.664], [7.152, 1.369, 11.078], [5.488, 2.384, 17.37], [6.334, 0.602, 7.454], [10.277, 8.443, 9.637], [8.62, 5.23, 12.703], [7.895, 2.725, 11.635], [10.431, 9.733, 12.064], [8.33, 4.993, 8.157], [7.31, 4.896, 9.421], [0.295, 1.626, 9.448], [4.394, 8.626, 10.173], [8.138, 9.421, 10.792], [0.904, 2.848, 10.428], [10.016, 8.405, 8.045], [2.273, 7.023, 7.274], [2.165, 5.665, 6.376], [7.853, 6.424, 11.967], [5.89, 4.426, 8.74], [10.462, 2.546, 6.453], [2.137, 4.033, 8.446], [7.879, 7.685, 6.231], [3.663, 5.41, 13.795], [8.198, 4.75, 6.54], [9.816, 9.944, 7.544], [5.176, 10.099, 6.902], [4.969, 8.501, 7.124], [7.59, 0.715, 6.436], [5.553, 3.052, 13.612], [7.186, 6.122, 10.488], [8.616, 7.689, 7.668], [4.405, 4.121, 13.185], [2.372, 6.373, 10.396], [9.593, 8.774, 11.077], [2.608, 6.528, 8.799], [7.998, 3.695, 10.322], [9.007, 10.452, 6.219], [3.229, 7.691, 10.812], [2.931, 4.838, 10.728], [7.895, 0.344, 10.115], [3.417, 2.283, 10.04], [3.49, 7.952, 6.68], [5.401, 7.94, 12.85], [9.16, 7.396, 11.799], [9.413, 0.984, 9.951], [5.045, 1.505, 13.562], [8.546, 9.016, 5.467], [2.06, 5.213, 13.626], [6.987, 0.029, 8.819], [0.841, 7.789, 7.323], [8.214, 6.169, 5.697], [1.482, 3.083, 6.093], [5.499, 8.491, 11.335], [5.216, 10.715, 14.57], [6.249, 7.796, 6.386], [5.566, 3.624, 7.341], [2.388, 3.534, 9.949], [6.814, 7.137, 13.018], [1.503, 0.545, 9.468], [2.477, 4.132, 6.861], [10.492, 2.224, 8.036], [9.261, 2.268, 12.424], [5.114, 9.209, 13.817], [3.905, 10.163, 10.069], [4.228, 6.836, 13.206], [5.664, 2.043, 7.654], [4.088, 3.887, 6.713], [4.992, 8.235, 8.713], [2.833, 0.798, 10.423], [6.736, 4.058, 6.293], [0.991, 6.377, 11.181], [9.41, 3.754, 6.11], [3.371, 0.994, 22.276], [8.846, 0.919, 20.156], [1.959, 6.25, 22.761], [4.694, 2.547, 20.267], [2.094, 9.854, 20.562], [8.58, 2.752, 24.24], [8.582, 9.748, 24.242], [2.445, 6.205, 20.513], [0.844, 1.001, 22.475], [6.095, 4.502, 22.476], [0.522, 9.751, 24.287], [6.45, 6.156, 18.707], [9.875, 1.0, 23.868], [7.613, 1.282, 18.59], [4.958, 7.283, 19.282], [1.96, 9.75, 22.761], [0.77, 2.75, 16.742], [8.58, 6.252, 24.243], [2.143, 2.781, 20.584], [8.963, 4.537, 20.208], [7.513, 2.757, 20.745], [4.544, 9.946, 19.823], [7.693, 7.71, 18.379], [3.875, 10.678, 15.542], [3.524, 8.199, 20.16], [6.352, 2.823, 19.098], [8.623, 7.995, 22.283], [3.33, 9.748, 24.234], [8.623, 0.996, 22.284], [0.521, 2.751, 24.288], [0.872, 9.667, 18.726], [6.188, 5.764, 16.766], [1.01, 6.29, 18.836], [6.096, 1.003, 22.475], [3.37, 4.498, 22.278], [0.842, 4.5, 22.473], [4.623, 8.0, 23.862], [7.456, 6.192, 20.6], [7.211, 9.752, 22.768], [1.958, 2.752, 22.76], [7.527, 9.716, 20.603], [5.769, 2.751, 24.289], [2.478, 1.278, 18.374], [5.025, 4.583, 18.843], [1.252, 10.029, 16.762], [4.623, 1.0, 23.861], [9.875, 4.5, 23.867], [0.838, 2.784, 18.846], [10.296, 4.568, 18.605], [0.845, 8.0, 22.474], [6.096, 8.002, 22.477], [3.469, 4.342, 20.122], [4.623, 4.5, 23.862], [5.77, 6.25, 24.29], [10.33, 4.516, 14.735], [3.412, 0.994, 20.162], [1.11, 6.132, 16.767], [7.21, 2.752, 22.767], [3.328, 2.749, 24.231], [3.33, 6.252, 24.232], [0.523, 6.249, 24.287], [9.875, 8.0, 23.867], [10.324, 0.988, 18.631], [8.793, 8.033, 20.101], [3.372, 7.996, 22.276], [7.644, 4.359, 18.646], [9.987, 9.671, 20.279], [8.62, 4.499, 22.284], [7.21, 6.251, 22.769], [5.77, 9.753, 24.289], [2.184, 1.241, 16.205], [2.322, 4.416, 18.521], [2.305, 8.063, 18.599], [2.347, 8.168, 15.293], [6.628, 10.761, 15.311], [4.899, 4.123, 16.568], [0.1, 5.846, 12.995], [6.092, 9.788, 17.756], [0.933, 1.14, 14.49], [0.103, 7.319, 14.153], [6.11, 3.503, 15.059], [3.691, 5.542, 15.427], [9.973, 2.755, 20.374], [6.78, 3.304, 12.622], [2.32, 0.841, 11.945], [1.525, 4.468, 15.76], [8.867, 6.605, 16.041], [8.556, 2.201, 15.79], [10.066, 6.325, 20.37], [10.27, 7.965, 18.427], [0.461, 1.072, 12.639], [3.164, 3.071, 15.864]]}, "run_times": ["melt and quench of 2 cells with the learned potential PET-MAD, 64 runs (164 atoms): 1,951 to 5,797 s each on 4 vCPUs (AMD EPYC, Intel Xeon).", "r²SCAN relaxation, 128 runs (164 atoms): 260 to 1,866 s each on 16 vCPUs (AMD EPYC, Intel Xeon).", "HSE06 single point, 4 runs (164 atoms): 632 to 1,075 s each on 16 vCPUs (AMD EPYC, Intel Xeon)."]}